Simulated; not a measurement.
{"formula": "Sc3MgCu2", "space_group": "P4/mmm", "property": "phonon-limited electrical resistivity", "method": {"name": "Harmonic phonons and their coupling to the electrons by linear response in r²SCAN, without spin–orbit coupling, and then the Boltzmann equation, whose result our own script scales to the converged plasma energy", "program": "dft", "known_error": "In our tests it gave 0.35 to 1.6 times the measured resistivities of 37 compounds, and typically 0.85 times."}, "notes": ["The mesh of phonons stands for a supercell 13 Å wide. The electrons' smearing of 0.4 eV, with which the phonons were calculated, can hide a weak charge-density wave. For the sums over the Fermi surface, the phonons and their coupling were interpolated onto a much denser mesh.", "The resistivity that is given without an axis is the inverse of the conductivity's mean over directions, the mean free path is a mean too, and the plasma energy a root mean square.", "Spin fluctuations are left out, and if they are strong here they would add to the resistivity.", "In our tests on 20 superconductors, λ in r²SCAN was typically 1.5 times the value inferred from experiment."], "caution": "Some of these results are doubtful; see the notes after them.", "values": {"resistivity_300K_microohm_cm": 39, "resistivity_by_axis_300K_microohm_cm": {"a": 37, "c": 44}, "resistivity_rise_300K_percent_per_K": 0.35, "resistivity_77K_microohm_cm": 8.1, "resistivity_of_8nm_wire_along_best_of_three_axes_300K_microohm_cm": 47, "current_weighted_mean_free_path_300K_nm": 4.2, "drude_lifetime_300K_fs": 7.2, "electronic_thermal_conductivity_by_wiedemann_franz_300K_W_per_m_K": 19, "plasma_energy_eV": 4.2, "plasma_energy_by_axis_eV": {"a": 4.4, "c": 3.7}, "root_mean_square_fermi_speed_1e6_m_per_s": 0.46, "states_of_both_spins_at_fermi_level_per_eV_per_atom": 0.6, "electron_phonon_coupling_lambda": 0.53, "transport_electron_phonon_coupling": 0.66, "phonon_energy_below_which_half_of_the_transport_coupling_lies_meV": 6.7, "phonon_energy_below_which_half_of_the_resistivity_at_77K_lies_meV": 6.2}, "structure": {"cell": {"a": 3.247, "c": 10.912}, "sites": [["Sc", "1a", 0, 0, 0], ["Sc", "2g", 0, 0, 0.2916], ["Mg", "1d", 0.5, 0.5, 0.5], ["Cu", "2h", 0.5, 0.5, 0.1513]], "relaxed_in": "r²SCAN", "starting_structure": "a calculated one from the Alexandria database"}, "ground_state": {"method": "r²SCAN", "program": "dft", "energy_above_hull_meV_per_atom": 3, "magnetic_order": "none"}, "notes_on_the_results": {"notes": ["In μΩ cm, the resistivity is 1207 times the transport coupling, λ_tr, over the square of the plasma energy in eV, times 0.98 for how fully 300 K excites the phonons, and times 0.87 for the rest: the current favours the states that scatter least, and the bands change within kT of the Fermi level. The rise with temperature and the value at 77 K are by Ziman's formula, which at 77 K lay 10 to 80% above the full Boltzmann equation in our tests.", "The wire is a square one along a, the best of three directions at right angles, whose walls scatter every electron diffusely. Wires in other directions may differ: in our two tests on cubic metals, they gave up to 7% more in NiAl, and about twice as much in ReO₃.", "The mean free path isn't scaled to the converged plasma energy, and its convergence with the mesh for the Fermi surface wasn't checked. With an eighth of the points on the mesh for the Fermi surface, the resistivity comes out within 1%, and the wire's differs by under 1%. The full mesh's density of states is within 3% of the converged one. The phonons' own mesh wasn't refined. At q = (0, 0, 0.5), q = (0.5, 0, 0.5) and q = (0.5, 0.5, 0.5) in the reciprocal axes of the cell that is given, where a distortion would double the primitive cell, the phonons are merely interpolated, so an instability there could be missed."]}, "run_times": {"this_property": ["r²SCAN single point, 2 runs (6 atoms): 12 s (100 k-points) and 13 s (726 k-points) on 4 vCPUs (Intel Xeon).", "r²SCAN relaxation (6 atoms, 324 k-points, 2 steps): 22 s on 4 vCPUs (Intel Xeon).", "r²SCAN DFPT electron–phonon coupling with its ground state, Boltzmann resistivity and Eliashberg equations (6 atoms, 432 k-points, 16-point q-mesh, 8,192-point fine k- and q-mesh): 19 min on 60 vCPUs (Intel Xeon).", "Together these used 19 vCPU-hours."]}}